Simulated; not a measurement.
{"formula": "AgInTe2", "space_group": "I-42d", "property": "the gap and the moments in HISS, a hybrid with two range separations", "method": {"name": "a middle-range hybrid, starting from the crystal as relaxed in r²SCAN+rVV10", "program": "dft", "run_in": "HISS", "in_general": "HISS has exact exchange only at middle range (Lucero et al., 2012). Spin–orbit coupling and zero-point motion are left out. Allowing for those, in our tests it usually beat HSE06 in main-group semiconductors above 1.5 eV (tetrahedral ones mostly within 0.3), copper and silver halides, and wide-gap ionic crystals, though there it stays too narrow. Narrower gaps were too wide, and transition-metal oxides' by up to 3 eV. The DFT code gives the levels and the moments, and our own scripts find the band edges among them.", "caveats": ["Spin–orbit coupling, which is left out, may narrow this gap. In our tests on 257 tellurides, pooled over methods from PBE and r²SCAN to hybrids and G₀W₀, it took 0.2 eV off the gap in the median, and up to 0.6.", "The authors of HISS fitted its three parameters partly to the band gaps of a small set of solids, and this crystal may have been among them."]}, "notes": ["The DFT code calculated the crystal as relaxed in r²SCAN+rVV10, with no atom moved, in HISS, which has exact exchange only at middle range, on PBE: at most 36%, where two electrons are 0.8 Å apart, and none where they meet or are far apart."], "structure": {"cell": {"a": 6.481, "c": 12.74}, "sites": [["Ag", "4a", 0, 0, 0], ["In", "4b", 0, 0, 0.5], ["Te", "8d", 0.2459, 0.25, 0.125]], "relaxed_in": "r²SCAN+rVV10", "starting_structure": "a measured one from the Crystallography Open Database"}, "values": {"band_gap_by_HISS_in_eV": 1.31, "excess_of_the_least_direct_gap_over_the_band_gap_by_HISS_in_eV": 0}, "notes_on_the_results": {"notes": ["Band gap (HISS): 1.31 eV, direct, at Γ. Spin–orbit coupling, which is left out, may narrow this gap. In our tests on 257 tellurides, pooled over methods from PBE and r²SCAN to hybrids and G₀W₀, it took 0.2 eV off the gap in the median, and up to 0.6. r²SCAN+rVV10's own gap is 0.56 eV, and direct."]}, "run_times": {"this_calculation": ["HISS single point (8 atoms, 75 k-points): 1.9 min on 16 vCPUs (AMD EPYC)."]}}